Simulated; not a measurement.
{"formula": "LaPu2N4", "space_group": "Cmc2_1", "property": "orbital make-up of the electronic states", "method": {"name": "r²SCAN, with Löwdin's projections of the states", "program": "our DFT code", "known_error": "In our tests on 61 crystals, our DFT code and VASP agreed within 0.05 eV on a centre and 1 point on a share nine times in ten, but another choice of orbitals often changes a share by 10 to 60% of itself, and typically moves a centre by 0.1 eV, or by 0.3 for an early metal's d and 0.7 for a metal's p."}, "notes": ["Our DFT code projects the states on free atoms' orbitals, made orthogonal by Löwdin's method, and our own script averages over energy, so counts and shares are approximate.", "A shell's centre is the mean energy of the middle 80% of its filled states, over all its element's atoms, and its marks are the means around their 10% and 90% points. Its count includes its share of the bonds, so a formally empty shell has one too.", "What a shell has below the lowest energy that is counted, as in the 2s bands of N, O and F, is left out, so its count can be short.", "Energies are from the valence-band top, and states are counted down to −12 eV. A shell may have gaps between its marks, so its centre is a mean and needn't be a level. Weight in a distant band can pull a mark far out, and the centre too.", "In reality the 5f states of Pu are much changed by spin–orbit coupling and by correlation, which are left out, so their figures are only a rough guide.", "The shares of the highest filled and the lowest empty state are means over any states that are degenerate with them. Those within 0.3 eV can differ, since a flatter band nearby can outweigh that state.", "The rest of the states lies in shells that aren't named, such as most elements' outer s, or in no orbital, as between the atoms. Most metals' empty p shells aren't projected on, so their neighbours' counts and shares take in part of that weight.", "The d shells of La and Pu are wide enough to take in part of the neighbours' states, so their weight in the filled states can be too high.", "The f shell of La is empty in the free atom, so its count is mixed in from other states, and its weight in the filled states depends much on the projection.", "The remaining notes are on the crystal's structure and ground state.", "A partly filled 5f shell has several states in r²SCAN, and a calculation can end in one that is up to 0.1 eV per atom above the lowest, with another gap and another ranking of the magnetic orders. An order of the 5f electrons can distort a crystal far more here than it really does: in our tests it strained a cubic one by 3.5%.", "r²SCAN puts the filled 5f levels of plutonium too high and the empty ones too low, so the real gap may be much wider than r²SCAN's.", "The ground state's two gaps alone don't show whether spin–orbit coupling has inverted the bands.", "r²SCAN can choose the wrong magnetic order, or give one to a crystal that really has none."], "caution": "The crystal's structure or ground state is in some doubt; see the notes after the results.", "structure": {"cell": {"a": 3.499, "b": 11.52, "c": 10.689}, "sites": [["La", "4a", 0, 0.1052, 0], ["Pu", "4a", 0, 0.3663, 0.1772], ["Pu", "4a", 0, 0.3667, 0.8141], ["N", "4a", 0, 0.0117, 0.2498], ["N", "4a", 0, 0.2681, 0.6367], ["N", "4a", 0, 0.2839, 0.3438], ["N", "4a", 0, 0.4498, 0.0082]], "relaxed_in": "r²SCAN", "starting_structure": "a calculated one from the Alexandria database"}, "values": {"filled_shells": {"La 5d": {"electrons_per_atom": 1.4, "centre_eV": -2.74, "lower_mark_eV": -5.4, "upper_mark_eV": -1.1}, "La 4f": {"electrons_per_atom": 0.2, "centre_eV": -2.18, "lower_mark_eV": -4.1, "upper_mark_eV": -0.6}, "Pu 6d": {"electrons_per_atom": 1.6, "centre_eV": -3.05, "lower_mark_eV": -4.2, "upper_mark_eV": -1.3}, "Pu 5f": {"electrons_per_atom": 5.0, "centre_eV": -1.29, "lower_mark_eV": -2.8, "upper_mark_eV": -0.3}, "N 2p": {"electrons_per_atom": 3.7, "centre_eV": -2.57, "lower_mark_eV": -3.9, "upper_mark_eV": -1.2}}, "shares_within_0.3_eV_of_the_valence_band_top_percent": {"Pu 5f": 69, "N 2p": 18, "Pu 6d": 6, "La 5d": 3, "La 4f": 1, "the rest": 2}, "shares_within_0.3_eV_of_the_conduction_band_bottom_percent": {"Pu 5f": 77, "Pu 6d": 8, "La 5d": 7, "N 2p": 5, "La 4f": 1, "the rest": 2}, "shares_of_the_highest_filled_state_percent": {"Pu 5f": 63, "N 2p": 18, "Pu 6d": 13, "La 5d": 3, "La 4f": 1, "the rest": 2}, "shares_of_the_lowest_empty_state_percent": {"Pu 5f": 78, "La 5d": 9, "Pu 6d": 5, "N 2p": 5, "the rest": 4}, "other_spins_edge_below_the_valence_band_top_eV": 0.51, "other_spins_edge_above_the_conduction_band_bottom_eV": 0.51, "top_and_bottom_have_opposite_spins": false}, "ground_state": {"method": "r²SCAN", "program": "our DFT code", "energy_above_hull_meV_per_atom": 0, "magnetic_order": "ferromagnetic"}, "notes_on_the_results": {"notes": ["The remaining notes are on the crystal's structure and ground state.", "The crystal's relaxation began in space group Cmcm with 14 atoms in the primitive cell, and didn't keep that symmetry.", "The ground state's moments on plutonium are the spins alone, without the orbital moments that spin–orbit coupling brings. The real moments on plutonium, and their order, may be quite different, or they may vanish."]}, "run_times": {"this_property": ["Our DFT code, r²SCAN single point with density of states (14 atoms, 243 k-points, 1,734-point k-mesh for the density of states, spin-polarised): 3.9 min on 16 vCPUs (Intel Xeon)."]}}